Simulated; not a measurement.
{"formula": "Sr4Au7Sn9", "space_group": "P-4m2", "property": "Mössbauer parameters", "of": {"nucleus": "119Sn"}, "method": {"name": "r²SCAN", "program": "dft", "known_error": "In our tests its isomer shifts missed 27 measured ones by 0.12 mm/s on average, and its splittings were typically a quarter off, and too large for tin(II)."}, "notes": ["The parameters are for atoms at rest. Velocities are for the γ ray of 23.87 keV. The splitting has the sign of eQVzz, for the excited level's tabulated quadrupole moment Q of −132 mb (Stone, IAEA, INDC(NDS)-0833, 2021). A site's number counts its element's sites in the structure's order.", "The isomer shift is against CaSnO₃ or SnO₂, from the density at the nucleus by a straight line that is fitted to the measured shifts of 27 sites. How well it ranks similar crystals hasn't been tested.", "Spin–orbit coupling is left out, which can move the gradients at and beside Au and Sn. In our tests it moved some heavy elements' by next to nothing, and Bi's in Bi₂Se₃ by over half.", "The remaining notes are on the crystal's structure and ground state.", "r²SCAN puts grey tin, the reference for Sn, about 0.1 eV per atom too far below white tin, the metal (against the real difference in Mehl et al., arXiv:2010.07168). So a metal's formation energy can be about 0.1 eV too high for each Sn atom, as our fit to measured intermetallics also finds, with a wide scatter. That changes its energy above the hull only where elemental Sn is a competing phase."], "structure": {"cell": {"a": 4.733, "c": 22.983}, "sites": [["Sr", "2g", 0, 0.5, 0.1168], ["Sr", "2g", 0, 0.5, 0.6302], ["Au", "1a", 0, 0, 0], ["Au", "1b", 0.5, 0.5, 0], ["Au", "1c", 0.5, 0.5, 0.5], ["Au", "2g", 0, 0.5, 0.3121], ["Au", "2g", 0, 0.5, 0.8211], ["Sn", "1d", 0, 0, 0.5], ["Sn", "2e", 0, 0, 0.2444], ["Sn", "2f", 0.5, 0.5, 0.2448], ["Sn", "2g", 0, 0.5, 0.4278], ["Sn", "2g", 0, 0.5, 0.9379]], "relaxed_in": "r²SCAN", "starting_structure": "a calculated one from the Materials Project"}, "values": {"sites": {"Sn1": {"isomer_shift_mm_per_s": 2.46, "quadrupole_splitting_mm_per_s": 1.19, "Vzz_1e21_V_per_m2": -14.3, "asymmetry": 0, "Vzz_axis": "along c"}, "Sn2": {"isomer_shift_mm_per_s": 2.2, "quadrupole_splitting_mm_per_s": 1.01, "Vzz_1e21_V_per_m2": -12.1, "asymmetry": 0.2, "Vzz_axis": "along c"}, "Sn3": {"isomer_shift_mm_per_s": 2.22, "quadrupole_splitting_mm_per_s": 1.07, "Vzz_1e21_V_per_m2": -12.7, "asymmetry": 0.26, "Vzz_axis": "along c"}, "Sn4": {"isomer_shift_mm_per_s": 1.98, "quadrupole_splitting_mm_per_s": -0.7, "Vzz_1e21_V_per_m2": 7.98, "asymmetry": 0.57, "Vzz_axis": "at right angles to c"}, "Sn5": {"isomer_shift_mm_per_s": 1.85, "quadrupole_splitting_mm_per_s": -0.06, "Vzz_1e21_V_per_m2": 0.73, "asymmetry": 0.6, "Vzz_axis": "along c (towards a neighbouring Au)"}}, "mean_isomer_shift_mm_per_s": 2.11}, "ground_state": {"method": "r²SCAN", "program": "dft", "energy_above_hull_meV_per_atom": 18, "magnetic_order": "none"}, "notes_on_the_results": {"notes": ["At Sn5, a coarser mesh of k-points changes the quadrupole splitting by 0.01 mm/s.", "By Löwdin's projections, Sn1's valence shell holds 1.44 s and 2.58 p electrons, of which the p orbital along the axis of Vzz holds 0.94 electrons, and the two across it 0.82 each on average; Sn2's valence shell holds 1.54 s and 2.81 p electrons, of which the p orbital along the axis of Vzz holds 1.09 electrons, and the two across it 0.86 each on average; Sn3's valence shell holds 1.55 s and 2.80 p electrons, of which the p orbital along the axis of Vzz holds 1.09 electrons, and the two across it 0.85 each on average. These counts move charge from anions to cations, so they compare only between sites with like neighbours, and to about 0.03 electron. In our tests such counts followed large changes of a gradient, but not always those of about 10%. In a few test crystals an s electron was worth about +3.6 mm/s of shift, and a p electron −0.4."]}, "run_times": {"this_property": ["r²SCAN single point with electric field gradients, 2 runs (20 atoms): 33 s (256 k-points) and 63 s (392 k-points) on 16 vCPUs (Intel Xeon).", "r²SCAN single point (20 atoms, 256 k-points): 41 s on 16 vCPUs (AMD EPYC).", "Together these used 37 vCPU-minutes."]}}